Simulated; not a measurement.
{"material": "amorphous As₂₉Se₄₄Te₂₇", "family": "infrared chalcogenide glasses", "design": {"base": "Se", "second": "As", "second_percent": 29, "third": "Te", "third_percent": 27, "fourth": null, "fourth_percent": 0}, "nominal_atomic_percent": {"As": 29.0, "Se": 44.0, "Te": 27.0}, "method": "A learned potential (a NEP) cooled 6 melts of about 100 atoms (starting temperature 1200 K) at 0.7 K/ps, under 0.3 GPa, and another, PET-MAD, annealed them. r²SCAN+rVV10 then relaxed each glass's atoms and volume at 0 K. The melts were cooled under a load, which was chosen to bring six trial glasses near their measured densities. So fast a quench leaves more disorder than a real glass has, and the composition may really crystallise or unmix. VASP then calculated the cells in r²SCAN+rVV10 at one k-point, without spin. A cell counts as relaxed if no force is over 0.15 eV/Å. A learned potential proposes how the ions follow a strain or a field, and directions in which it slides are pinned. That can leave one cell's modulus a fifth too high. The moduli are Voigt's averages, an upper bound. Neighbours are counted within 0.4 Å of the sum of their covalent radii but not across four-membered rings, and their means are over the atoms. The mean bond length averages each kind of bond's median. The formation energy is from the elements' crystals and molecules, whose runs had their own cutoff and k-meshes, with no correction. The electrons' responses are plain r²SCAN's. The spectrum is of independent electrons on a finer mesh, with the empty bands raised by HSE06's shift. Tauc's line is fitted where α is 100,000 to 400,000 per cm. The index is at 1550 nm, from that spectrum alone. The index leaves out the defects' absorption, below the Tauc gap or under 0.25 eV in r²SCAN. A nearly gapless cell's index can be a fifth from the others'.", "check_against_measurements": {"summary": "Against measurements on chalcogenide films and glasses, this method's mean error, and its root-mean-square error in a change, were: density 3% low and 4% (32 cases, and 1 with no value); Young's modulus 14% low and 20% (32 cases); index 7% high and 11% (18 cases); dielectric constant κ 4% high and 24% (8 cases, and 2 with no value); Tauc gap 22% low and 29% (27 cases). Over amorphous materials of all sorts, they were 1% high and 2% for 50 bond lengths, and 1% high and 13% for 53 coordination numbers. Between like materials the Tauc gap did no better than predicting no change. There were too few cases to judge dielectric constant κ. No formation energy or thermal conductivity was compared.", "properties": {"density": {"bar": "met", "least_change_taken_as_resolved": "10%"}, "Young's modulus": {"bar": "missed, with an error in a change of 20%, against a bar of 13% and 44% for predicting no change", "least_change_taken_as_resolved": "22%"}, "refractive index": {"bar": "missed, with an error in a change of 11%, against a bar of 3.5% and 22% for predicting no change", "least_change_taken_as_resolved": "13%"}, "mean bond length": {"bar": "missed, with an error in a change of 2.7% among films, against a bar of 2% and 22% for predicting no change", "least_change_taken_as_resolved": "4%"}, "mean coordination number": {"bar": "missed, with an error in a change of 13% (15% among films), against a bar of 10% and 69% for predicting no change", "least_change_taken_as_resolved": "17%"}}, "failed": {"Tauc gap, between like materials": "an error in a change of 29%, against a bar of 9% and 24% for predicting no change"}}, "remarks": ["Tauc's line is fitted to the cells' mean r²SCAN spectrum of independent electrons, raised by that much, where α is 100,000 to 400,000 cm⁻¹."], "density_g_per_cm3": {"mean": 4.822, "standard_error": 0.024, "cells": 6}, "youngs_modulus_gpa": {"mean": 15.816, "standard_error": 0.375, "cells": 6}, "refractive_index": {"mean": 3.335, "standard_error": 0.024, "cells": 4}, "static_dielectric_constant": {"mean": 16.147, "standard_error": 0.264, "cells": 2}, "tauc_gap_ev": {"mean": 1.105, "standard_error": 0.037, "cells": 4}, "mean_coordination": {"mean": 2.323, "standard_error": 0.009, "cells": 6}, "mean_bond_length_angstrom": {"mean": 2.523, "standard_error": 0.003, "cells": 6}, "formation_energy_ev_per_atom": {"mean": 0.022, "standard_error": 0.003, "cells": 6}, "reuss_lower_bound_on_youngs_modulus_gpa": 14.534, "neighbours": {"As": {"As": {"number": 0.115, "median_distance_angstrom": 2.508}, "Se": {"number": 2.437, "median_distance_angstrom": 2.428}, "Te": {"number": 0.471, "median_distance_angstrom": 2.666}}, "Se": {"As": {"number": 1.606, "median_distance_angstrom": 2.428}, "Se": {"number": 0.068, "median_distance_angstrom": 2.376}, "Te": {"number": 0.322, "median_distance_angstrom": 2.594}}, "Te": {"As": {"number": 0.506, "median_distance_angstrom": 2.666}, "Se": {"number": 0.525, "median_distance_angstrom": 2.594}, "Te": {"number": 1.074, "median_distance_angstrom": 2.799}}}, "spectrum": {"note": "Near and below the gap it includes the defect states that so fast a quench leaves.", "photon_energy_ev": [0.1, 0.6, 1.1, 1.6, 2.1, 2.6, 3.1, 3.6, 4.1], "epsilon_2": [0.0, 5.012, 1.506, 3.474, 7.751, 10.755, 12.106, 11.683, 10.582]}, "notes_on_the_results": {"remarks": ["Cell 3 gave no response to a field. Its gap in r²SCAN is under 0.25 eV, which is too narrow for a finite field.", "Cell 4 gave no response to a field. Its gap in r²SCAN is under 0.25 eV, which is too narrow for a finite field.", "HSE06's highest filled and lowest empty levels at Γ, which may be a defect's, lie 0.95, 1.27, 0.38, 0.19 eV apart in the cells. It puts the six levels on each side of the gap 0.40 eV further apart, on average, than r²SCAN does.", "The cells' own indices are 3.329, 3.279, 3.335, 3.398, and those cells' mean density is 4.831 g/cm³."]}, "run_times": ["melt and quench on a learned NEP in LAMMPS, and an anneal on PET-MAD-S 1.6, 6 runs (97 to 103 atoms): 964 to 1,048 s each on 4 vCPUs (AMD EPYC).", "r²SCAN+rVV10 relaxation in VASP, 6 runs (97 to 103 atoms): 1,009 to 3,220 s each on 16 vCPUs (AMD EPYC).", "r²SCAN response to a field in VASP, 2 runs (97 to 103 atoms): 2,682 to 3,964 s each on 16 vCPUs (AMD EPYC).", "r²SCAN+rVV10 force constants in VASP, 2 runs (97 to 103 atoms): 658 to 696 s each on 16 vCPUs (AMD EPYC).", "r²SCAN+rVV10 elastic constants in VASP, 6 runs (97 to 103 atoms): 920 to 1,542 s each on 16 vCPUs (AMD EPYC, Intel Xeon).", "HSE06 levels in VASP, 4 runs (97 to 103 atoms): 161 to 224 s each on 16 vCPUs (AMD EPYC, Intel Xeon).", "r²SCAN optical spectrum in VASP, 4 runs (97 to 103 atoms): 492 to 1,169 s each on 16 vCPUs (AMD EPYC).", "r²SCAN response to a field in VASP, with no result, 2 runs: 104 to 169 s each on 16 vCPUs (AMD EPYC)."]}